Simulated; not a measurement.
{"formula": "Zr3NbSe8", "space_group": "R-3m", "property": "orbital make-up of the electronic states", "method": {"name": "r²SCAN+rVV10, with Löwdin's projections of the states", "program": "our DFT code", "known_error": "In our tests on 61 crystals, our DFT code and VASP agreed within 0.05 eV on a centre and 1 point on a share nine times in ten, but another choice of orbitals often changes a share by 10 to 60% of itself, and typically moves a centre by 0.1 eV, or by 0.3 for an early metal's d and 0.7 for a metal's p."}, "notes": ["Our DFT code projects the states on free atoms' orbitals, made orthogonal by Löwdin's method, and our own script averages over energy, so counts and shares are approximate.", "A shell's centre is the mean energy of the middle 80% of its filled states, over all its element's atoms, and its marks are the means around their 10% and 90% points. Its count includes its share of the bonds, so a formally empty shell has one too.", "Energies are from the Fermi level, and states are counted down to −17 eV. A shell may have gaps between its marks, so its centre is a mean and needn't be a level. Weight in a distant band can pull a mark far out, and the centre too.", "Densities of states are of both spins, and are converged to about 5%, except beside narrow peaks and in dips. Those at the Fermi level are averaged over about 0.1 eV, so beside a steep edge they take in its tail.", "The rest of the states lies in shells that aren't named, such as most elements' outer s, or in no orbital, as between the atoms. Most metals' empty p shells aren't projected on, so their neighbours' counts and shares take in part of that weight.", "These states are calculated without spin–orbit coupling, which would split Se 4p."], "caution": "The crystal's structure or ground state is in some doubt; see the notes after the results.", "structure": {"cell": {"a": 7.438, "c": 19.026}, "sites": [["Zr", "9d", 0.5, 0, 0.5], ["Nb", "3b", 0, 0, 0.5], ["Se", "6c", 0, 0, 0.2508], ["Se", "18h", 0.1627, 0.8373, 0.5832]], "relaxed_in": "r²SCAN+rVV10", "starting_structure": "a calculated one from the Alexandria database"}, "values": {"filled_shells": {"Zr 4d": {"electrons_per_atom": 2.7, "centre_eV": null, "lower_mark_eV": null, "upper_mark_eV": -1.8}, "Nb 4d": {"electrons_per_atom": 3.9, "centre_eV": null, "lower_mark_eV": null, "upper_mark_eV": -0.7}, "Se 4p": {"electrons_per_atom": 4.5, "centre_eV": -3.1, "lower_mark_eV": -4.7, "upper_mark_eV": -1.5}}, "states_at_the_fermi_level_per_eV_per_atom": 0.25, "mean_states_per_eV_per_atom_in_ranges_from_the_fermi_level": {"−1.5 to 0 eV": 0.24, "−0.3 to 0 eV": 0.24, "0 to 0.3 eV": 0.38, "0 to 1.5 eV": 0.51}, "shares_at_the_fermi_level_percent": {"Nb 4d": 43, "Zr 4d": 28, "Se 4p": 25, "the rest": 5}, "states_at_the_fermi_level_per_eV_per_atom_of_its_element": {"Zr 4d": 0.27, "Nb 4d": 1.27, "Se 4p": 0.093}}, "ground_state": {"method": "r²SCAN+rVV10", "program": "our DFT code", "energy_above_hull_meV_per_atom": 51, "magnetic_order": "antiferromagnetic"}, "notes_on_the_results": {"notes": ["Part of Zr 4d lies far down, among the s bands, which pull its lower mark down to −9.6 eV, and can pull its centre too, which comes out at −3.60 eV, so neither is given as a value.", "Part of Nb 4d lies far down, among the s bands, which pull its lower mark down to −8.3 eV, and can pull its centre too, which comes out at −3.47 eV, so neither is given as a value.", "Within 1.5 eV of the Fermi level the density of states, per eV and atom and averaged over about 0.1 eV, is highest (0.70) at the lower end of that range. Within 1.5 eV of the Fermi level it is lowest (0.028) at −0.50 eV.", "The remaining notes are on the crystal's structure and ground state.", "The crystal's relaxation began in space group C2/m with 12 atoms in the primitive cell, and ended within 0.03 Å of the higher symmetry of space group R-3m.", "DFT often gives a metal weak moments that the real one lacks, so this one's may not be real."]}, "run_times": {"this_property": ["Our DFT code, r²SCAN+rVV10 single point with density of states (24 atoms, 6×6×6 k-mesh, 11×11×11 k-mesh for the density of states, spin-polarised): 13 min on 16 vCPUs (AMD EPYC)."]}}